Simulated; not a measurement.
{"formula": "SnGeO4", "space_group": "I4_1md", "property": "point defect", "of": {"defect": "interstitial Sn"}, "method": {"name": "HSE06 supercell at one k-point, with the atoms held where r²SCAN left them after a search in PBEsol, and corrected for its size", "program": "VASP 6.6.1, with our DFT code for the band gap and the permittivities, and pydefect 0.10.1 for the correction"}, "notes": ["Charges from +4 to 0 were calculated, in a supercell of 96 atoms whose images lie 11.0 Å apart. There, at one mean-value k-point, away from Γ, VASP relaxed 18 defect structures with PBEsol, and then, with r²SCAN, the best at each charge that the defect held. A relaxation stops, often at its first step in the second functional, once it is predicted to gain under 4 meV more in the first or 8 meV in the second, and that gain is counted. One that runs out of steps may have up to 50 meV left. The size correction (after Kumagai and Oba) uses a static permittivity of 10.1 to 17.8 by axis.", "VASP then ran HSE06 on three of the defect's structures and on the perfect cell, with the atoms held. Those are the states that were stable in r²SCAN or might become so, and the hybrid hasn't tested any other charge. The valence-band top is the perfect cell's highest level, moved by r²SCAN's step from its k-point to the true top, and the gap of 3.1 eV is HSE06's by our DFT code. These values leave out spin–orbit coupling, which hardly changes the ground state's gap.", "Only its likeliest places were calculated, so a lower one may have been missed. Only the nearest neighbours are listed, so longer bonds may be left out.", "The remaining notes are on the crystal's structure and ground state.", "The gap of an oxide of Zn, Cd, In or tetravalent Sn in r²SCAN is often half the real one."], "caution": "Some of these results are doubtful; see the notes after them.", "values": {"host_band_gap_eV": 3.06, "stable_charges": null, "transition_levels": [{"charges": "+4/+2", "above_valence_band_eV": null, "below_conduction_band_eV": null}, {"charges": "+2/+1", "above_valence_band_eV": null, "below_conduction_band_eV": null}, {"charges": "+1/0", "above_valence_band_eV": null, "below_conduction_band_eV": null}]}, "structure": {"cell": {"a": 6.506, "c": 6.074}, "sites": [["Sn", "4a", 0, 0, 0], ["Ge", "4a", 0, 0, 0.497], ["O", "8b", 0, 0.1902, 0.2671], ["O", "8b", 0, 0.1944, 0.7327]], "relaxed_in": "r²SCAN", "starting_structure": "a calculated one from the Alexandria database"}, "ground_state": {"method": "r²SCAN", "program": "our DFT code", "energy_above_hull_meV_per_atom": 50, "magnetic_order": "none"}, "notes_on_the_results": {"notes": ["As the Fermi level rises through the gap, the defect's charge seems to go from +4 to +2, then +1, then 0. (+4/+2) isn't settled: at a charge of +3, the search for a trapped electron found only one that has at most a quarter of its orbital on any one atom, and whose depth this method can't give. Such a carrier can still be a small polaron that one atom shares with its neighbours. By r²SCAN or r²SCAN+rVV10, with the self-interaction taken out, most that we examined had over two thirds of their orbital on seven atoms. Whatever that state's energy, the charges +4 and +2 cross 2.26 eV above the valence-band top and 0.80 eV below the conduction-band bottom. The charge of +2 may not be stable at all, since the state at a charge of +3 may lie lower. (+2/+1) is shallow: no deeper state of its electron was found, and a hydrogen-like model with a calculated band mass of 0.24 free-electron masses binds it by roughly 0.06 eV. (+1/0) is shallow: no deeper state of its electron was found, and a hydrogen-like model with a calculated band mass of 0.24 free-electron masses binds it by roughly 0.015 eV. No negative state was found to be stable in the gap.", "Counting from the valence-band top, the study from r²SCAN's energies, in the same gap, has (+4/+2) unsettled at 2.28 eV; (+2/+1) shallow, about 0.06 eV from the conduction-band bottom by a hydrogen-like model; (+1/0) shallow, about 0.015 eV from the conduction-band bottom by a hydrogen-like model.", "At a charge of +2, it has 4 O at 1.97 to 2.10 Å, and one Ge atom has moved 1.2 Å away from it. At a charge of +4, it has 5 O at 1.92 to 2.32 Å, and one Ge atom has moved 1.6 Å away from it.", "In HSE06 some of the charge is in a band at a charge of +1, so that state is left out.", "No run was made at a negative charge, since the search stops where PBEsol shows no level of the defect's own for more electrons, so such a state isn't ruled out.", "These further numbers aren't settled. A state at a charge of +1 isn't counted, since some of the charge is in a band. If it is counted, then by HSE06's own states, at +4, +2 and +1, (+2/+1) lies 0.81 eV inside the conduction band. The energy of an electron in a wide orbital depends on the cell. At its one k-point, the perfect crystal's lowest empty level lies 1.02 eV above the conduction-band bottom, and the electron gains up to 0.13 eV by exchange with itself.", "HSE06 often makes so wide a gap too narrow, by a few tenths of an eV or, in the widest, by over 2 eV, so levels may lie further from one edge or both than is given, and one just inside the true gap may be missed."], "on_the_method": {"known_error": "This sort of defect wasn't checked systematically, but donors' levels deeper than 0.1 eV were 0.3 eV from measured ones on average, and anion vacancies' 0.5 eV."}}, "run_times": {"this_property": ["Our DFT code, r²SCAN single point (12 atoms, 4×4×4 k-mesh): 8 s on 4 vCPUs (AMD EPYC).", "Our DFT code, HSE06 single point (12 atoms, 4×4×4 k-mesh): 16 s on 16 vCPUs (AMD EPYC).", "Our DFT code, r²SCAN single point with band energies (12 atoms, 192 k-points, bands at 4 k-points): 11 s on 4 vCPUs (AMD EPYC).", "Our DFT code, r²SCAN DFPT Γ-point phonons, permittivity and Born charges with their ground state (12 atoms, 5×5×5 k-mesh, further k-points of its own for the field's response): 35 s on 16 vCPUs (AMD EPYC).", "pydefect, finite-size charge corrections, 23 runs: 2 to 3 s each on 4 vCPUs, summing to 48 s.", "Its runs, timed or not, include those on the perfect crystal, and the semilocal search for the defect's structures."]}}